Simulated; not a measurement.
{"formula": "AlAs", "space_group": "F-43m", "property": "sound speeds, the Debye temperature, and rough estimates of the thermal conductivity", "method": {"name": "Christoffel's equation for sound, starting from the crystal as relaxed in PBE+D3", "program": "dft", "run_in": "PBE+D3", "by_quantity": ["Debye temperature, longitudinal speed of sound, transverse speed of sound: PBE+D3, from the elastic constants"], "in_general": "The elastic constants, from strained cells in the ground state's own method, give the speeds and the Debye temperature. Cahill's model gives the conductivity of a glass, and Slack's formula a rough one for the crystal, with no scattering calculated and the anharmonicity guessed from Poisson's ratio. In our test on 51 measured crystals, with r²SCAN's elastic constants, Slack's was typically off by a factor of 2.6, either way. The ground state's own program gives the stresses. Our own scripts fit the elastic constants to them, and apply the published formulas."}, "values": {"longitudinal_sound_speed_of_a_polycrystal_in_km/s": 5.84, "shear_sound_speed_of_a_polycrystal_in_km/s": 3.3, "Debye_mean_of_the_sound_speeds_in_km/s": 3.64, "highest_sound_speed_in_any_direction_in_km/s": 6.22, "lowest_sound_speed_in_any_direction_in_km/s": 2.7, "acoustic_impedance_of_a_polycrystal_in_MRayl": 21.8, "Debye_temperature_from_the_elastic_constants_in_K": 383, "least_lattice_thermal_conductivity_at_300_K_by_Cahill's_model_in_W/(m_K)": 0.78, "lattice_thermal_conductivity_at_300_K_by_Slack's_formula_in_W/(m_K)": 21.6}, "structure": {"cell": {"a": 5.665}, "sites": [["Al", "4a", 0, 0, 0], ["As", "4c", 0.25, 0.25, 0.25]], "relaxed_in": "PBE+D3", "starting_structure": "a measured one from the Crystallography Open Database"}, "notes_on_the_results": {"notes": ["Sound, from the elastic constants by the DFT code's PBE+D3: in a polycrystal 5.84 km/s lengthwise and 3.30 in shear, from a bulk modulus of 73.0 GPa, a shear modulus of 40.6 GPa and a density of 3.72 g/cm³. Its acoustic impedance is 21.8 MRayl.", "The three waves' speeds in km/s are 5.42, 3.78 and 3.78 along a. Over all directions they range from 2.70 to 6.22.", "Debye temperature: 383 K, from a mean speed of 3.64 km/s, which is over the single crystal's directions and weights the slowest waves most.", "Cahill's model gives 0.78 W/(m K) at 300 K for the conductivity that its lattice would have as a glass, which is roughly the least that it could have.", "Slack's formula gives 22 W/(m K) at 300 K, for 2 atoms in the primitive cell and a Grüneisen parameter of 1.58, which is only guessed from Poisson's ratio, 0.27. No scattering of phonons was calculated."]}, "run_times": {"this_calculation": ["PBE+D3 relaxation in a fixed cell for the elastic constants, 2 runs (2 atoms, 7×7×7 k-mesh, 3 steps): 3 to 9 s each on 4 vCPUs (Intel Xeon)."]}}